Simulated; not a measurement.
{"step": "Rh(acac)(CO)2* → Rh(CH3C(O)CHC(CH2)O)(CO)2* + H*", "abbreviations": {"acac": "acetylacetonate, C5H7O2"}, "face": "MnP-type RhSi(011)", "about": "Part of a network of reactions for the thermal atomic layer deposition of RhSi on itself. The slab was cut from the crystal at rev-vdW-DF2's lattice (a = 5.570, b = 3.107, c = 6.393 Å), and is 7.0 Å thick, with its lowest 50% of atoms held and Si outermost. In rev-vdW-DF2 it had the lowest surface energy of 38 endings of 9 low-index faces that aren't polar, each in its smallest cell, at chemical potentials midway between those of the film's equilibria with its two neighbouring solids. In rev-vdW-DF2's tests of this slab with Cl, CO and an adatom, a finer k-mesh than the energies' moved an energy of adsorption by up to 0.02 eV (1.2%), and more held layers by 0.05 eV (3.8%), where the percentages are of those energies' mean size. The film is taken to be this form of the crystal, though it may grow in another, or be amorphous.", "method": "Plane-wave PAW DFT in our DFT code. rev-vdW-DF2 made the structures and vibrations, from starts that learned potentials proposed, and r²SCAN+rVV10, optB88-vdW and RPBE are single points on those structures. optB88-vdW is close kin to rev-vdW-DF2, so their agreement shows little, and RPBE has no dispersion, so it binds large fragments too weakly. A star marks what is adsorbed. Each fragment is alone in its cell on a clean face, where a film that grows is crowded and rough. Energies are electronic, with no zero-point energy unless they say so. The slab is Rh48Si48, with its lowest 48 atoms held, in a cell of 1.58 nm² by 25 Å, with a dipole correction. Its k-mesh is 2×2 shifted for structures and 2×2 shifted for energies, which are extrapolated from a Gaussian smearing of 0.2 eV. Each energy had a search for lower electronic states. rev-vdW-DF2's also tested for a magnet, and the other methods have spin only where it found one. Wavenumbers are with the slab held still, so by the reduced mass the stretch of a bond to one of its atoms is too low, by up to about half where that atom is much the lighter. Reactants and products are each at their lowest found, and apart, from runs that aren't among those timed here. For a metal complex that any cycle doses, a whole silane, H2, O2, O3 and N2O, that is only among the forms in which it lands from the gas. Free molecules and solids were relaxed in rev-vdW-DF2 too, in cells and meshes of their own, and each method has one cutoff for them and the slab. Atoms count as bonded within 1.22 times the sum of their covalent radii plus 0.1 Å, and hollows of different stacking aren't told apart.", "search": "The learned potential PET-MAD began 18 scans and 40 guesses with the bonds half made, and refined the lowest, which it also tried at 24 other places. Another learned potential climbed from 32 copies of the lowest tops. DFT tried 3 of the lowest paths, and a lower one may exist. Moves between sites and conformers are taken to be faster than the step. One calculator jumped between all these structures, which is the likely cause of any warning on its trajectory's energy.", "known_errors": ["Against 15 barriers of small molecules on Ru, Rh, Ir and NiAl, derived from measurements (three are those of functionals that match molecular beams, one of them RPBE), the mean absolute error was 0.41 eV (46% of the mean size) in rev-vdW-DF2, 0.50 (55%) in r²SCAN+rVV10, 0.35 (39%) in optB88-vdW and 0.16 (18%) in RPBE. On average rev-vdW-DF2 put the 7 from the gas 0.56 eV (77%) too low, the 5 splittings on the surface 0.29 eV (31%) too low and the 3 recombinations 0.28 eV (22%) too high. In rev-vdW-DF2, 29 differences between them of over 0.2 eV (0.87 on average) were 58% off, and 86% had the right sign. So rev-vdW-DF2 missed our pass mark (0.2 eV and 25%, with differences under 50% off and 85% right in sign). RPBE met it. Trends between faces are barely tested. No measured case had a halogen, a precursor or a large ligand, or was on Mo or a silicide.", "In all 26 whole reactions that were checked against tabulated enthalpies (of metal halides, carbonyls and RuO₄), all four methods put the way from the gaseous precursor to the film too far uphill, by a mean 1.6 to 1.9 eV a molecule (47% to 57% of the mean size). Their spread doesn't show this error, and how it's shared among the steps is unknown.", "A random 162 steps were searched again on PET-MAD alone, about three times as hard and from another seed. In rev-vdW-DF2 its top was over 0.1 eV lower (about 14% of a typical barrier) in 24, and that much higher in 11. Only 10 of the lower ones were converged saddles that lead to the products, and those were at most 0.5 eV lower.", "As a test of the program alone, VASP made r²SCAN+rVV10 single points on the same structures for 1099 steps of smaller fragments without spin. Its barriers differed from our DFT code's by a mean 0.004 eV (0.6% of their mean size), and by at most 0.03."], "outcome": "The top is a saddle that was converged on DFT's forces, with a negative curvature along its mode. DFT relaxations from its two sides gave the structures before and after it. Those could stop at 0.05 eV/Å, so either may be a shelf and no true minimum.", "top_above_the_reactants_eV": {"rev-vdW-DF2": 0.38, "r²SCAN+rVV10": 0.33, "optB88-vdW": 0.33, "RPBE": 0.32, "range": "0.06 eV, 18% of their mean size (0.05 eV without RPBE)"}, "top_above_the_free_molecule_eV": {"rev-vdW-DF2": -2.54, "r²SCAN+rVV10": -2.96, "optB88-vdW": -2.6, "RPBE": -0.59, "range": "2.37 eV, 109% of their mean size (0.42 eV without RPBE)", "signs": "agree"}, "reaction_energy_eV": {"rev-vdW-DF2": -0.12, "r²SCAN+rVV10": -0.19, "optB88-vdW": -0.18, "RPBE": -0.19, "range": "0.07 eV, 41% of their mean size (0.07 eV without RPBE)", "signs": "agree"}, "rates": {"about": "By transition-state theory, at kT/h over the highest in free energy of the top and the two sides, with no tunnelling, diffusion or count of equivalent paths. Where two fragments meet, a constant is per site, and is to be multiplied by both coverages. The adsorbate's atoms vibrate harmonically on a rigid slab, with imaginary modes and those under 50 cm⁻¹ raised to that, which understates the entropy of what is loosely bound.", "°C": [200, 300, 400], "forward": {"rev-vdW-DF2_zero_point_change_to_the_top_eV": -0.15, "rev-vdW-DF2_prefactor_over_the_top_at_300_°C_per_s": "3.3e+12", "log10_rate_constant_per_s": {"rev-vdW-DF2": [10.0, 10.5, 10.8], "r²SCAN+rVV10": [10.5, 10.9, 11.2], "optB88-vdW": [10.5, 10.9, 11.2], "RPBE": [10.7, 11.0, 11.3], "range": [0.7, 0.5, 0.5], "range_without_RPBE": [0.5, 0.4, 0.4]}}, "backward": {"rev-vdW-DF2_zero_point_change_to_the_top_eV": -0.08, "rev-vdW-DF2_prefactor_over_the_top_at_300_°C_per_s": "2.5e+13", "log10_rate_constant_per_s": {"rev-vdW-DF2": [8.8, 9.7, 10.3], "r²SCAN+rVV10": [8.7, 9.5, 10.2], "optB88-vdW": [8.7, 9.6, 10.2], "RPBE": [8.8, 9.6, 10.2], "range": [0.1, 0.2, 0.1], "range_without_RPBE": [0.1, 0.2, 0.1]}}, "from_the_gas": {"about": "Of an ideal gas that is trapped at every collision, and then either leaves or takes this step, on 15 sites a nm².", "collisions_per_site_and_s_at_10_Pa": [5000.0, 4600.0, 4200.0], "log10_chance_per_collision": {"rev-vdW-DF2": [0.0, 0.0, 0.0], "r²SCAN+rVV10": [0.0, 0.0, 0.0], "optB88-vdW": [0.0, 0.0, 0.0], "RPBE": [0.0, -0.2, -0.7], "range": [0.0, 0.2, 0.7], "range_without_RPBE": [0.0, 0.0, 0.0]}}}, "in_rev-vdW-DF2": {"apart": {"Rh(acac)(CO)2*": "Rh to 4 Rh and 2 Si; O to 1 Si; C to 1 Rh (×2)", "Rh(CH3C(O)CHC(CH2)O)(CO)2*": "Rh to 3 Rh and 2 Si; C to 1 Si; O to 1 Si; C to 1 Rh", "H*": "H to 1 Si"}, "along_the_path": {"before": {"eV_against_the_top_on_the_structures_mesh": -0.22, "parting_C11–H13_Å": 1.11, "bonded": "Rh to 2 Rh and 2 Si; O to 1 Si (×2)"}, "top": {"eV_against_the_top_on_the_structures_mesh": 0.0, "parting_C11–H13_Å": 1.53, "bonded": "Rh to 2 Rh and 2 Si; O to 1 Si (×2); H to 1 Rh"}, "after": {"eV_against_the_top_on_the_structures_mesh": -0.22, "parting_C11–H13_Å": 2.59, "bonded": "Rh to 2 Rh and 2 Si; O to 1 Si (×2); H to 1 Rh"}}, "at_the_top": {"bonds_to_the_slab_Å": {"Rh1–Si(s)": [2.25, 2.74], "Rh1–Rh(s)": [2.81, 2.83], "O7–Si(s)": [1.73], "H13–Rh(s)": [1.74], "O15–Si(s)": [1.73]}, "own_bonds_Å": {"C2–C6": 1.49, "Rh1–O7": 2.34, "C6–O7": 1.37, "C6–C8": 1.35, "C8–C10": 1.45, "C10–C11": 1.38, "C10–O15": 1.35, "Rh1–C16": 1.9, "C16–O17": 1.15, "Rh1–C18": 1.9, "C18–O19": 1.15}, "bader_charge_e": -1.67, "bader_charges_e": {"Rh1": -0.0, "C2": 0.03, "C6": 0.51, "O7": -1.36, "C8": -0.01, "C10": 0.57, "C11": -0.06, "O15": -1.33, "C16": 0.95, "O17": -1.11, "C18": 0.95, "O19": -1.12}, "work_function_eV": {"clean": 4.84, "with_it": 4.69}, "d_band_centre_of_the_bonded_atoms_when_clean_eV": -2.06, "largest_move_of_a_slab_atom_Å": 0.23, "wavenumbers_cm-1": "541i 26 49 50 62 63 82 84 115 119 146 150 193 200 252 321 328 359 364 390 419 427 431 445 456 499 523 547 604 645 676 784 818 922 930 971 985 1005 1017 1104 1148 1218 1307 1356 1369 1409 1418 1536 1611 1970 2006 2916 2968 3042 3043 3083 3137", "structure_Å": "Rh1 0.00 0.00 1.73; C2 0.76 -3.68 3.09; H3 1.39 -3.81 2.19; H4 0.79 -4.59 3.70; H5 1.19 -2.85 3.67; C6 -0.63 -3.34 2.69; O7 -0.75 -2.21 1.92; C8 -1.75 -4.05 2.98; H9 -1.64 -5.03 3.45; C10 -3.09 -3.68 2.56; C11 -3.62 -2.40 2.52; H12 -4.70 -2.32 2.39; H13 -3.40 -2.20 1.02; H14 -3.11 -1.58 3.02; O15 -3.77 -4.65 1.91; C16 -1.19 1.04 2.79; O17 -1.83 1.77 3.41; C18 1.68 0.09 2.61; O19 2.69 0.24 3.15; Rh(s) 0.92 -0.81 -0.80; Rh(s) -1.67 0.16 -0.55; Si(s) -0.99 -2.06 0.22; Si(s) 0.34 1.47 0.07; Rh(s) -3.24 -2.39 -0.69; Si(s) -3.55 -4.70 0.20"}}, "run_times": ["a search for a fragment's poses with the learned potential PET-MAD (115 atoms): 1,617 s on 16 vCPUs (AMD EPYC).", "a search for a step's saddles with the learned potential PET-MAD (115 atoms): 2,072 s on 16 vCPUs (AMD EPYC).", "rev-vdW-DF2 search for a saddle and its ends in our DFT code, with the learned potential PET-MAD choosing the steps, 2 runs (115 atoms): 893 to 1,420 s each on 16 vCPUs (AMD EPYC, Intel Xeon).", "rev-vdW-DF2 relaxation of a slab in our DFT code (96 atoms): 34 s on 16 vCPUs (AMD EPYC).", "rev-vdW-DF2 single point on a slab in our DFT code, with a search for lower electronic states, 3 runs (96 to 115 atoms): 30 to 512 s each on 16 vCPUs (AMD EPYC, Intel Xeon).", "r²SCAN+rVV10 single point on a slab in our DFT code, with a search for lower electronic states, 2 runs (96 to 115 atoms): 138 to 235 s each on 16 vCPUs (AMD EPYC).", "optB88-vdW single point on a slab in our DFT code, with a search for lower electronic states, 2 runs (96 to 115 atoms): 26 to 42 s each on 16 vCPUs (AMD EPYC).", "RPBE single point on a slab in our DFT code, with a search for lower electronic states, 2 runs (96 to 115 atoms): 19 to 28 s each on 16 vCPUs (AMD EPYC).", "searches for saddles and their ends with a learned potential, and not DFT (115 atoms): 29 s on one shared H100.", "rev-vdW-DF2 force constants of an adsorbate by finite differences in our DFT code, 4 runs (115 atoms): 649 to 729 s each on 16 vCPUs (AMD EPYC)."]}